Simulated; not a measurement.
{"formula": "Gd3Ag3Ge2Si", "space_group": "P-62m", "property": "electric field gradients and quadrupole couplings", "method": {"name": "r²SCAN", "program": "dft", "known_error": "In our tests on 74 crystals, none a known magnet or with a U, 83 quadrupole couplings lay typically 10% from the measured ones, but small ones can be far off, and in four salts with nearly degenerate d orbitals Fe's Mössbauer splittings were mostly 1.6 to 3 times too large."}, "notes": ["The gradients are for atoms at rest. Vzz is the tensor's principal value of largest size. A coupling is the size of eQVzz/h, for the isotope's tabulated quadrupole moment Q (Stone, IAEA, INDC(NDS)-0833, 2021).", "Spin–orbit coupling is left out, which can move the gradients at and beside Gd. In our tests it moved some heavy elements' by next to nothing, and Bi's in Bi₂Se₃ by over half.", "The gradient at Gd is less sure than the known error says: in our tests on three metals, Gd's was 0.4 to 1.6 times the measured one.", "The remaining notes are on the crystal's structure and ground state.", "r²SCAN can choose the wrong magnetic order in a metal."], "caution": "Some of these results are doubtful; see the notes after them.", "values": {"sites": {"Gd": {"Vzz_1e21_V_per_m2": 7.11, "asymmetry": 0.47, "Vzz_axis": "at right angles to c (towards a neighbouring Si)", "isotope": "155Gd", "quadrupole_coupling_size_MHz": 218, "highest_NQR_line_MHz": 113}, "Ag": {"Vzz_1e21_V_per_m2": -0.47, "asymmetry": 0.53}, "Ge": {"Vzz_1e21_V_per_m2": -8.22, "asymmetry": 0.02, "isotope": "73Ge", "quadrupole_coupling_size_MHz": 39.0, "highest_NQR_line_MHz": 6.5}, "Si": {"Vzz_1e21_V_per_m2": 1.96, "asymmetry": 0.05}}}, "structure": {"cell": {"a": 7.162, "c": 4.22}, "sites": [["Gd", "3f", 0.4159, 0, 0], ["Ag", "3g", 0.7568, 0, 0.5], ["Ge", "2d", "1/3", "2/3", 0.5], ["Si", "1a", 0, 0, 0]], "relaxed_in": "r²SCAN", "starting_structure": "a calculated one from the Open Quantum Materials Database"}, "ground_state": {"method": "r²SCAN", "program": "dft", "energy_above_hull_meV_per_atom": 0, "magnetic_order": "antiferromagnetic", "kind_of_order_is_decided_in_this_method": false}, "notes_on_the_results": {"notes": ["At Ag, Ge and Si, a coarser mesh of k-points may change the gradient by up to a quarter, or by 0.04 × 10²¹ V/m² where it is small.", "The gradients are those of the magnetic state, whose order, uneven filling of the orbitals or slight distortion can give a site a gradient or an asymmetry that the structure's symmetry forbids. Where it makes a site's atoms differ, the largest is given. Vzz runs from +6.88 to +7.11 at Gd, from −0.47 to −0.39 at Ag and from −8.22 to −7.84 at Ge. An NQR line leaves out the hyperfine field of that order, which would split it.", "The remaining notes are on the crystal's structure and ground state.", "The magnetic order is undecided, since the lowest states are too close to rank with confidence."]}, "run_times": {"this_property": ["r²SCAN single point with electric field gradients, 2 runs (18 atoms, spin-polarised): 92 s (240 k-points) and 4.2 min (504 k-points) on 16 vCPUs (Intel Xeon)."]}}